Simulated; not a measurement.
{"formula": "W2Se3S", "space_group": "P-6m2", "property": "Pockels effect", "method": {"name": "r²SCAN perturbation theory for χ⁽²⁾, the Raman tensors and the Born charges, and r²SCAN+rVV10 finite displacements for the vibrations at Γ, in a clamped cell at 0 K and at low optical frequency", "program": "The DFT code, with our own scripts for combining those by Veithen, Gonze and Ghosez's formula", "known_error": "In our tests on three crystals whose gaps in r²SCAN are under 1.5 eV, CdSe's r was 0.9 times the measured one, GaAs's 1.4 times, and CuCl's had the wrong sign."}, "notes": ["r is in Voigt's notation, with x along a and z along c. Symmetry gives the entries that aren't listed, and all change sign in the inverted crystal.", "Each largest value is over all polarisations of the light and directions of the field. The field's sense, which isn't given, is the one that makes r positive, and its parts' signs follow that.", "A field E changes the refractive index n by −n³rE/2.", "The values leave out spin–orbit coupling."], "caution": "The crystal's structure or ground state is in some doubt; see the notes after the results.", "values": {"largest_r_pm_per_V": 0.16, "largest_n3r_pm_per_V": 8.48, "largest_n3r_over_the_permittivity_along_the_field_pm_per_V": 0.6, "of_the_largest_r": {"light_polarised": "along a", "field": "at θ = 90° from z and φ = 90° from x", "electrons_part_pm_per_V": 0.17, "ions_part_pm_per_V": -0.01, "clamped_permittivity_along_the_field": 14.4, "vibrations_that_give_most": [{"frequency_cm-1": 250, "part_pm_per_V": -0.05, "kinetic_energy": "54% on Se and 46% on W"}, {"frequency_cm-1": 250, "part_pm_per_V": 0.02, "kinetic_energy": "54% on Se and 46% on W"}, {"frequency_cm-1": 340, "part_pm_per_V": 0.01, "kinetic_energy": "74% on S and 26% on W"}]}, "of_the_largest_n3r_over_the_permittivity": {"light_polarised": "along a", "field": "at θ = 60° from z and φ = 90° from x", "refractive_index": 3.774, "r_pm_per_V": 0.14, "electrons_part_pm_per_V": 0.14, "ions_part_pm_per_V": -0.01, "clamped_permittivity_along_the_field": 12.3, "vibrations_that_give_most": [{"frequency_cm-1": 250, "part_pm_per_V": -0.04, "kinetic_energy": "54% on Se and 46% on W"}, {"frequency_cm-1": 250, "part_pm_per_V": 0.02, "kinetic_energy": "54% on Se and 46% on W"}]}, "r_pm_per_V": {"r22": 0.16}, "electrons_parts_pm_per_V": {"r22": 0.17}, "ions_parts_pm_per_V": {"r22": -0.01}, "refractive_indices_for_light_polarised": {"across c": 3.774, "along c": 2.475}}, "structure": {"cell": {"a": 3.265, "c": 25.983}, "sites": [["W", "1a", 0, 0, 0], ["W", "1b", 0, 0, 0.5], ["W", "2h", "1/3", "2/3", 0.2543], ["Se", "2g", 0, 0, 0.1897], ["Se", "2g", 0, 0, 0.3188], ["Se", "2h", "1/3", "2/3", 0.0646], ["S", "2h", "1/3", "2/3", 0.441]], "relaxed_in": "r²SCAN+rVV10", "starting_structure": "a calculated one from the Alexandria database"}, "ground_state": {"method": "r²SCAN+rVV10", "program": "dft", "energy_above_hull_meV_per_atom": 10, "magnetic_order": "none"}, "notes_on_the_results": {"notes": ["The electrons' response keeps r²SCAN's own gap, which is about 1.0 eV on its k-mesh, though a mesh can miss the band edges. The cell is clamped, as above its acoustic resonances, so the part that a piezoelectric strain adds is left out.", "The product n³r is largest for about the same light and field as r.", "The remaining notes are on the crystal's structure and ground state.", "At its size, the gap in r²SCAN+rVV10 is typically 20 to 40% too narrow, by our tests, and can be under half the real one."]}, "run_times": {"this_property": ["r²SCAN DFPT Raman tensors and χ⁽²⁾ with their ground state (12 atoms, 49 k-points, 512-point k-mesh for the density and further k-points of its own for the field's response): 8.5 min on 16 vCPUs (AMD EPYC).", "r²SCAN+rVV10 finite-difference Γ-point phonons with their ground state (12 atoms, 288 k-points): 3.1 min on 16 vCPUs (AMD EPYC).", "r²SCAN DFPT permittivity and Born charges with their ground state (12 atoms, 288 k-points, further k-points of its own for the field's response): 61 s on 16 vCPUs (AMD EPYC).", "Together these used 3.4 vCPU-hours."]}}